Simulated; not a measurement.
{"formula": "CuCl2", "space_group": "C2/m", "property": "relaxed structure and ground state", "method": {"name": "RPBE", "program": "dft", "in_general": "The crystal is relaxed with density functional theory in a plane-wave PAW code, using RPBE, a GGA functional, with spin. DFT starts from a learned potential's guess (PET-MAD or PET-OMat) where that lies near the starting structure, and from the starting structure too where the guess goes far. A few collinear magnetic orders are tried wherever a moment survives, and the relaxation keeps the starting symmetry unless such an order lowers it. All this is at 0 K, for perfectly ordered crystals, without zero-point energy, spin–orbit coupling, a Hubbard U or long-range dispersion forces."}, "caution": "Some of these results are doubtful; see the notes after them.", "values": {"volume_Å3_per_atom": 38.94, "density_g_per_cm3": 1.91, "formation_energy_eV_per_atom": -0.554, "band_gap_eV": 0.75, "least_direct_gap_eV": 0.77, "magnetic_order": "antiferromagnetic", "net_spin_moment_μB_per_formula_unit": 0.0, "largest_atomic_spin_moment_μB": 0.49}, "structure": {"cell": {"a": 11.819, "b": 3.342, "c": 9.152, "beta": 139.73}, "sites": [["Cu", "2a", 0, 0, 0], ["Cl", "4i", 0.2942, 0, 0.7938]], "relaxed_in": "RPBE", "starting_structure": "a measured one from the Crystallography Open Database", "before_relaxation": {"space_group": "C2/m", "cell": {"a": 6.904, "b": 3.299, "c": 6.635, "beta": 119.5}, "sites": [["Cu", "2a", 0, 0, 0], ["Cl", "4i", 0.2754, 0, 0.7706]]}}, "measured": ["The calculation began from the structure of COD 9001506 (Burns and Hawthorne, American Mineralogist 78, 187, 1993)."], "notes_on_the_results": {"notes": ["Relaxed CuCl₂: space group C2/m, which is within 0.1 Å of space group Immm, 3 atoms in the primitive cell, 38.94 Å³ per atom, 1.91 g/cm³", "Neighbours: Cu has 4 Cl at 2.29 Å [CuCl₄ square, angles 87 to 93°]. Cl has 2 Cu at 2.29 Å (93° apart). The shortest Cu–Cu distance is 3.34 Å.", "The strongest bonds, judged by their lengths, form chains, and the shortest contact between those is Cl–Cl at 4.50 Å.", "DFT ends in this structure from a learned potential's guess, which lay near the starting structure.", "Formation energy: −0.554 eV per atom, from fcc Cu (space group Fm-3m) and Cl₂ molecules.", "Magnetism: antiferromagnetic, with no net moment. Spins are opposed in half of the Cu–Cu pairs at 3.34 Å. The spins form (110) layers 3.1 Å apart, two up and two down. The moments within atomic spheres, whose radii are about 0.4 of each atom's shortest bond and so grow with it, are Cu ±0.49; Cl ±0.17 and 0.00 μB.", "This is the lowest state found from 13 collinear starts. On the structure relaxed from parallel spins, rougher runs with fewer k-points give the states these energies in meV per Cu, by the share of Cu–Cu pairs that are opposed: this order (half at 3.36 Å, 1/4 at 5.97 Å and 1/4 at 6.41 Å), −22; half at 3.36 Å, 3/4 at 5.97 Å and 1/4 at 6.41 Å, −22; half at 3.36 Å, 3/4 at 5.97 Å and 3/4 at 6.41 Å, −22; none at 3.36 Å, all at 5.97 Å and none at 6.41 Å, −1.0; parallel, 0; all at 3.36 Å, half at 5.97 Å and half at 6.41 Å, +12.0. With each relaxed and with the full k-points, this state lies 22 meV per Cu below parallel spins. The list leaves out further states, from −1.0 up.", "This order strains the crystal by up to 0.6% and shifts atoms by up to 0.02 Å, which is averaged out in the structure above.", "Band gap (RPBE): 0.75 eV, indirect. The least direct gap is 0.77 eV. That is in the zone of the magnetic cell, which is 4 times as large as the crystal's primitive cell and folds its bands."], "on_the_method": {"caveats": ["Its layers, chains or molecules are all but unbound in this functional, so its volume probably depends on where the relaxation stopped."]}}, "run_times": {"this_calculation": ["RPBE single point, 22 runs: from 4 s (3 atoms, 120 k-points, light settings) to 13 s (3 atoms, 384 k-points, spin-polarised) on 4 vCPUs, summing to 2.5 min.", "RPBE relaxation, 2 runs (3 atoms, spin-polarised): 8 s (160 k-points, 2 steps) and 74 s (324 k-points, 29 steps) on 4 vCPUs (AMD EPYC).", "RPBE relaxation, 6 runs (spin-polarised): from 5 s (3 atoms, 375 k-points, 2 steps) to 24 s (12 atoms, 50 k-points, 14 steps) on 16 vCPUs (AMD EPYC), summing to 78 s.", "RPBE single point with band energies, 2 runs (12 atoms, 120 k-points, spin-polarised): 19 s (bands at 75 k-points) and 53 s (bands at 186 k-points) on 16 vCPUs (AMD EPYC).", "Together these used 55 vCPU-minutes."]}}